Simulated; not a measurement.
{"material": "amorphous SiO₂/largely crystalline HfO₂ with an oxide layer of 75% Mo and 25% Tc", "family": "dipole layers between amorphous silica and largely crystalline hafnia", "design": {"dopant": "Tc", "codopant": "Mo", "share": 75}, "added_cations_1e14_per_cm2": {"Mo": 5.44, "Tc": 1.81}, "method": "Learned potentials made this structure. NEP89 quenched the two films, and PET-MAD relaxed them, and then, with every mass set to 25 u, melted the middle of the stack at 5000 K, held it at 3200 K for 4.5 ps, cooled it to 1400 K in 9 ps and then to 100 K, and relaxed it. r²SCAN at 500 eV (PAW, Γ point, dipole correction) then relaxed it for up to 12 steps, towards 0.12 eV/Å. Atoms tagged 0 stayed where the potentials put them, and those tagged 2 moved as one body. The undoped stacks' and crystalline oxides' values were calculated beforehand in the DFT code, with the same PAW files. A threshold shift is the vacuum step of a blank, which is the same stack with a layer of HfO₂, less this stack's. In trials with Tc alone, no chain of bonds joined the silica to the hafnia in 8 of 11 cells. The shift of such a cell is that of two separate faces with the oxide between them, and not of a bonded gate stack.", "check_against_measurements": "This method missed its check: for six elements, differences between mean shifts were 0.32 V off, where 0.25 was allowed and predicting no change gives 0.44. That supports a large change's direction, and not its size. The other quantities are unchecked. No measured shift was compared for Mo. No measured shift was compared for Tc.", "limits": "There is no silicon channel, gate metal or fixed charge, and the layer was put at the interface by hand. The potentials have no explicit long-range electrostatics. PET-MAD's energies favour large dipoles more than r²SCAN's do, so it probably exaggerates differences between layers. The slab's free faces can set its gap. The melt's height is fixed by an assumed volume for each oxide, which the added thickness mostly repeats.", "note": "This is one small glass. Its step scatters from glass to glass by 0.6 to 1.2 V, depending on the layer, so only the mean of many is a prediction. A state's shares are as the DFT code divides it among the atoms, and another division would give other shares.", "zero_of_the_shifts": "The blank only adds HfO₂ to HfO₂, which should shift nothing, yet its vacuum step lies 0.26 ± 0.05 V from that of the stack with no layer, for an unknown cause. So the zero of these shifts is unsure by about that much, and those from the blank were mostly more negative than the measured ones.", "r2SCAN": {"vacuum_step_hafnia_less_silica_eV": -0.642, "slab_gap_eV": 1.413, "highest_filled_state_shares": {"Si": 0.0, "O": 0.95, "Hf": 0.04, "Tc": 0.0, "Mo": 0.0}, "lowest_empty_state_shares": {"Si": 0.01, "O": 0.51, "Hf": 0.0, "Tc": 0.48, "Mo": 0.0}, "threshold_shift_V": -1.45, "largest_force_left_eV_per_angstrom": 0.223, "dopants": {"Mo": {"effective_coordination_number": 3.88, "oxygen_bond_angstrom": 1.792, "share_of_its_oxygens_on_Si": 0.04, "share_of_its_oxygens_on_Hf": 0.62}, "Tc": {"effective_coordination_number": 3.89, "oxygen_bond_angstrom": 1.706, "share_of_its_oxygens_on_Si": 0.12, "share_of_its_oxygens_on_Hf": 0.25}}, "Si_O_Si_bridges": 47, "oxygens_on_one_Si": 2, "O_O_bonds": 0}, "structure_from_the_learned_potentials": {"cell_angstrom": [10.5, 10.5, 31.0], "elements": "Si O Si Si Si O O O O Si O O Si O O O O O Si O O Si O O Si Si O Si O Si O O O O Si O O Si O Si O O O Si Si O Si Si Si O Si O O O Si O O O O O O O O Si O O O O O Si O O O Hf Hf Hf Hf Hf Hf O Hf O Hf O O O O O Hf Hf O O O O Hf O O O Hf O O O O O Hf O O O O Hf Hf Hf Hf O O O O O O O O Hf O Hf O O O Hf O O O O Hf O O O O Hf O Hf O O Hf O O O O O O O O O O O Tc O O Mo O Mo O O O O O Mo O Tc O Mo O O O Mo O O Mo", "tags": "111101100011101111100011001001100010010001111001001111000110010000110111121221211111212122211222211112121211212212112211112112211122112222221222111111111111111111111111111111111", "positions_angstrom": [[9.409, 8.673, 11.616], [9.012, 10.224, 11.687], [6.636, 7.707, 11.785], [2.683, 7.916, 9.172], [8.864, 7.868, 6.257], [10.141, 2.176, 11.721], [2.246, 7.632, 10.686], [5.533, 2.681, 6.595], [7.373, 4.471, 5.955], [2.384, 2.802, 8.81], [3.929, 5.828, 20.027], [9.322, 4.076, 10.242], [5.108, 4.932, 11.685], [10.433, 10.126, 8.486], [3.227, 9.422, 9.068], [8.744, 1.292, 9.664], [9.38, 8.059, 10.095], [3.221, 1.624, 9.564], [8.052, 7.489, 9.325], [9.747, 3.645, 5.306], [7.304, 3.575, 8.399], [9.928, 2.061, 5.686], [5.986, 6.242, 12.104], [0.423, 8.687, 12.215], [4.35, 5.27, 8.715], [6.373, 3.944, 7.105], [4.818, 10.376, 18.06], [0.784, 9.171, 7.474], [3.167, 4.187, 8.596], [2.08, 5.339, 12.754], [0.916, 4.63, 11.859], [6.188, 0.344, 5.576], [8.029, 0.079, 7.421], [1.421, 7.861, 8.159], [0.158, 3.504, 10.939], [2.064, 2.247, 7.347], [4.922, 0.519, 7.929], [6.23, 2.15, 12.918], [10.311, 8.581, 6.336], [8.949, 4.845, 6.088], [3.718, 6.763, 8.794], [2.03, 6.914, 13.097], [8.176, 7.85, 12.341], [8.51, 4.539, 8.945], [4.077, 0.276, 9.279], [1.906, 10.106, 6.79], [2.13, 1.106, 6.214], [8.85, 1.259, 11.288], [5.07, 1.144, 6.428], [5.334, 5.141, 7.446], [4.671, 10.044, 12.164], [5.687, 8.822, 12.477], [4.911, 10.493, 10.622], [7.846, 5.905, 9.45], [7.746, 10.481, 5.816], [3.649, 1.097, 5.63], [9.071, 6.394, 5.582], [5.137, 4.91, 10.075], [5.617, 3.517, 12.271], [9.815, 1.931, 7.315], [0.899, 1.515, 5.215], [7.196, 0.898, 16.506], [9.45, 4.824, 7.644], [9.256, 0.728, 8.254], [8.181, 7.773, 7.742], [7.981, 8.925, 5.376], [3.549, 5.018, 12.177], [7.496, 1.775, 11.984], [8.751, 1.072, 5.098], [1.988, 8.254, 12.152], [6.754, 8.034, 10.166], [1.11, 3.078, 9.722], [2.126, 6.38, 22.02], [6.986, 9.114, 25.472], [1.911, 7.492, 20.324], [8.736, 6.53, 24.373], [5.233, 1.279, 24.371], [3.463, 4.86, 21.828], [5.233, 6.528, 24.374], [2.096, 3.558, 21.823], [5.076, 4.075, 19.096], [2.456, 2.236, 16.148], [6.451, 1.058, 18.28], [9.508, 7.696, 14.627], [1.732, 10.409, 25.842], [5.386, 6.274, 22.25], [10.488, 5.122, 23.894], [1.914, 8.912, 21.914], [10.485, 9.117, 25.473], [1.733, 6.529, 24.378], [10.481, 10.371, 23.889], [1.748, 0.932, 22.245], [0.485, 6.134, 19.623], [3.482, 10.366, 23.887], [10.485, 3.865, 25.475], [6.985, 2.392, 24.083], [1.732, 2.715, 25.898], [8.368, 6.382, 22.14], [0.316, 10.45, 18.433], [3.276, 0.828, 20.155], [8.997, 8.961, 21.999], [8.736, 7.966, 25.9], [0.567, 4.349, 17.43], [5.233, 10.407, 25.844], [7.24, 9.76, 21.868], [10.485, 7.647, 24.083], [8.656, 4.736, 18.668], [5.311, 3.802, 21.4], [8.732, 10.408, 25.848], [3.61, 10.134, 21.752], [8.735, 1.279, 24.373], [3.485, 9.115, 25.471], [0.178, 9.923, 21.753], [1.734, 7.969, 25.902], [5.587, 4.87, 17.232], [6.727, 2.505, 14.432], [6.986, 10.365, 23.887], [3.483, 7.641, 24.086], [0.549, 8.904, 19.774], [1.365, 1.664, 18.502], [7.878, 3.42, 16.492], [1.643, 2.136, 20.568], [10.484, 2.399, 24.08], [3.319, 1.386, 18.16], [2.698, 2.058, 13.407], [6.985, 7.642, 24.084], [8.731, 5.157, 25.845], [5.229, 7.458, 20.476], [8.268, 1.101, 22.222], [5.297, 8.924, 21.96], [5.234, 2.715, 25.897], [3.48, 5.114, 23.891], [6.686, 2.151, 21.391], [7.988, 3.778, 21.688], [6.982, 5.116, 23.889], [3.483, 2.392, 24.084], [5.232, 5.156, 25.847], [3.483, 3.864, 25.475], [8.736, 2.716, 25.9], [1.731, 1.281, 24.369], [3.633, 8.643, 20.102], [5.234, 7.966, 25.898], [6.984, 3.863, 25.473], [1.734, 5.158, 25.854], [5.196, 1.096, 22.296], [6.765, 5.336, 14.833], [3.934, 8.403, 16.036], [2.332, 10.006, 17.729], [9.856, 1.334, 16.945], [3.124, 9.435, 12.433], [5.515, 7.826, 18.334], [9.563, 2.67, 14.51], [1.899, 4.584, 14.256], [7.382, 8.472, 16.388], [2.829, 3.088, 14.711], [5.147, 0.891, 12.982], [6.652, 2.788, 19.424], [7.093, 5.281, 21.746], [3.294, 3.215, 19.324], [6.348, 4.042, 15.799], [8.697, 7.193, 18.295], [4.45, 3.653, 14.907], [2.603, 7.387, 18.188], [6.567, 5.663, 20.052], [10.46, 0.791, 20.313], [8.977, 8.947, 15.605], [10.265, 9.182, 16.799], [10.311, 4.682, 18.896], [8.884, 0.03, 14.683], [7.474, 8.324, 18.385], [5.016, 2.412, 17.6], [6.689, 0.426, 20.263], [0.044, 3.424, 20.061], [3.726, 8.651, 17.678], [8.252, 9.932, 18.472], [7.104, 8.275, 20.246], [8.723, 1.75, 15.674]]}, "structure_after_r2SCAN": {"cell_angstrom": [10.5, 10.5, 31.0], "elements": "Si O Si Si Si O O O O Si O O Si O O O O O Si O O Si O O Si Si O Si O Si O O O O Si O O Si O Si O O O Si Si O Si Si Si O Si O O O Si O O O O O O O O Si O O O O O Si O O O Hf Hf Hf Hf Hf Hf O Hf O Hf O O O O O Hf Hf O O O O Hf O O O Hf O O O O O Hf O O O O Hf Hf Hf Hf O O O O O O O O Hf O Hf O O O Hf O O O O Hf O O O O Hf O Hf O O Hf O O O O O O O O O O O Tc O O Mo O Mo O O O O O Mo O Tc O Mo O O O Mo O O Mo", "tags": "111101100011101111100011001001100010010001111001001111000110010000110111121221211111212122211222211112121211212212112211112112211122112222221222111111111111111111111111111111111", "positions_angstrom": [[9.389, 8.67, 11.644], [9.008, 10.223, 11.715], [6.645, 7.636, 11.806], [2.673, 7.906, 9.171], [8.864, 7.868, 6.257], [10.111, 2.188, 11.723], [2.21, 7.586, 10.669], [5.533, 2.681, 6.595], [7.373, 4.471, 5.955], [2.384, 2.802, 8.81], [4.102, 4.985, 19.983], [9.349, 4.093, 10.234], [5.108, 4.893, 11.693], [10.433, 10.126, 8.486], [3.18, 9.426, 9.07], [8.751, 1.284, 9.667], [9.356, 8.067, 10.116], [3.231, 1.62, 9.563], [8.05, 7.479, 9.327], [9.747, 3.645, 5.306], [7.304, 3.575, 8.399], [9.928, 2.061, 5.686], [6.046, 6.152, 12.142], [0.402, 8.64, 12.231], [4.35, 5.27, 8.715], [6.373, 3.944, 7.105], [5.142, 9.524, 18.015], [0.784, 9.171, 7.474], [3.167, 4.187, 8.596], [2.095, 5.311, 12.802], [0.939, 4.592, 11.902], [6.188, 0.344, 5.576], [8.029, 0.079, 7.421], [1.421, 7.861, 8.159], [0.166, 3.502, 10.951], [2.064, 2.247, 7.347], [4.922, 0.519, 7.929], [6.154, 2.053, 12.843], [10.311, 8.581, 6.336], [8.949, 4.845, 6.088], [3.718, 6.763, 8.794], [2.04, 6.894, 13.1], [8.173, 7.834, 12.39], [8.516, 4.534, 8.943], [4.064, 0.26, 9.264], [1.906, 10.106, 6.79], [2.13, 1.106, 6.214], [8.839, 1.254, 11.295], [5.07, 1.144, 6.428], [5.334, 5.141, 7.446], [4.648, 9.941, 12.099], [5.633, 8.712, 12.456], [4.927, 10.397, 10.567], [7.851, 5.897, 9.448], [7.746, 10.481, 5.816], [3.649, 1.097, 5.63], [9.071, 6.394, 5.582], [5.128, 4.915, 10.082], [5.578, 3.454, 12.25], [9.815, 1.931, 7.315], [0.899, 1.515, 5.215], [7.296, 0.076, 16.233], [9.45, 4.824, 7.644], [9.256, 0.728, 8.254], [8.181, 7.773, 7.742], [7.981, 8.925, 5.376], [3.564, 5.012, 12.208], [7.451, 1.753, 11.935], [8.751, 1.072, 5.098], [1.961, 8.204, 12.134], [6.755, 7.99, 10.194], [1.122, 3.066, 9.742], [2.321, 5.484, 21.951], [7.172, 8.21, 25.407], [2.161, 6.596, 20.259], [8.922, 5.626, 24.308], [5.42, 0.374, 24.305], [3.635, 3.959, 21.769], [5.42, 5.624, 24.309], [2.247, 2.675, 21.791], [5.333, 3.225, 19.1], [2.65, 2.263, 16.162], [6.736, 0.229, 18.215], [9.871, 6.652, 14.502], [1.919, 9.505, 25.776], [5.568, 5.395, 22.196], [10.675, 4.218, 23.828], [2.123, 8.011, 21.845], [10.671, 8.213, 25.408], [1.92, 5.624, 24.312], [10.667, 9.467, 23.823], [1.934, 0.043, 22.164], [0.704, 5.274, 19.534], [3.669, 9.462, 23.821], [10.671, 2.961, 25.409], [7.172, 1.487, 24.017], [1.918, 1.811, 25.833], [8.56, 5.526, 22.083], [0.68, 9.559, 18.32], [3.488, -0.055, 20.109], [9.207, 8.1, 21.868], [8.922, 7.062, 25.835], [0.604, 3.617, 17.261], [5.42, 9.503, 25.778], [7.446, 8.889, 21.8], [10.672, 6.743, 24.017], [8.798, 3.95, 18.692], [5.523, 2.935, 21.358], [8.919, 9.504, 25.782], [3.815, 9.235, 21.702], [8.922, 0.375, 24.307], [3.671, 8.21, 25.406], [0.401, 9.051, 21.653], [1.92, 7.064, 25.836], [5.991, 4.113, 17.346], [6.504, 2.272, 14.412], [7.173, 9.46, 23.822], [3.67, 6.737, 24.02], [0.829, 8.029, 19.676], [1.669, 0.831, 18.374], [8.16, 2.424, 16.559], [1.854, 1.284, 20.498], [10.67, 1.495, 24.014], [3.623, 0.535, 18.181], [3.042, 2.196, 13.489], [7.172, 6.737, 24.018], [8.918, 4.253, 25.779], [5.442, 6.573, 20.443], [8.479, 0.212, 22.156], [5.504, 8.038, 21.909], [5.421, 1.811, 25.832], [3.667, 4.21, 23.826], [6.905, 1.288, 21.354], [8.202, 2.909, 21.638], [7.168, 4.211, 23.824], [3.67, 1.488, 24.018], [5.419, 4.252, 25.782], [3.669, 2.959, 25.409], [8.922, 1.812, 25.835], [1.918, 0.376, 24.304], [3.866, 7.772, 20.024], [5.421, 7.062, 25.832], [7.171, 2.959, 25.407], [1.92, 4.254, 25.788], [5.41, 0.2, 22.221], [7.549, 4.754, 15.173], [4.274, 7.568, 15.962], [2.656, 9.172, 17.623], [10.154, 0.348, 16.874], [3.098, 9.383, 12.382], [5.727, 6.905, 18.25], [9.381, 1.61, 14.322], [1.972, 4.592, 14.318], [7.693, 7.438, 16.269], [3.052, 3.202, 14.819], [5.12, 0.779, 12.894], [6.907, 1.934, 19.391], [7.294, 4.408, 21.722], [3.548, 2.351, 19.363], [6.833, 3.425, 15.894], [8.953, 6.413, 18.316], [4.613, 3.839, 15.079], [2.875, 6.523, 18.061], [6.756, 4.814, 20.024], [10.716, -0.096, 20.166], [9.322, 7.843, 15.556], [10.57, 8.165, 16.776], [10.463, 3.868, 18.794], [9.214, -1.042, 14.704], [7.646, 7.452, 18.301], [5.263, 1.592, 17.59], [6.924, -0.416, 20.185], [0.282, 2.552, 19.869], [4.015, 7.777, 17.602], [8.297, 9.119, 18.272], [7.287, 7.451, 20.146], [8.923, 0.658, 15.652]]}, "run_times": ["melt and quench of 2 cells with the learned potential PET-MAD, 64 runs (177 atoms): 2,484 to 8,202 s each on 4 vCPUs (AMD EPYC, Intel Xeon).", "r²SCAN relaxation, 128 runs (177 atoms): 149 to 1,150 s each on 16 vCPUs (AMD EPYC, Intel Xeon).", "HSE06 single point, 4 runs (177 atoms): 838 to 1,922 s each on 16 vCPUs (AMD EPYC, Intel Xeon)."]}